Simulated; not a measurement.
{"step": "TiCp(NH)Cl2* → TiCpNCl2* + H*", "abbreviations": {"Cp": "cyclopentadienyl, C5H5"}, "face": "TiN(100)", "about": "Part of a network of reactions for the thermal atomic layer deposition of TiN on itself. The slab was cut from the crystal at rev-vdW-DF2's lattice (a = 4.230 Å), and is 6.4 Å thick, with its lowest 50% of atoms held and N and Ti outermost. In rev-vdW-DF2 it had the lowest surface energy of 6 endings with the film's own formula, of 6 low-index faces that aren't polar, each in its smallest cell. In rev-vdW-DF2's tests of this slab with Cl, CO and an adatom, a finer k-mesh than the energies' moved an energy of adsorption by up to 0.03 eV (1.4%), a wider cell (where the site was the same) by 0.010 eV (0.5%), and more held layers by 0.12 eV (6.2%), where the percentages are of those energies' mean size. Its low work function can bring the program's warning of density in the vacuum, but 7.5 Å more vacuum moved the energies of NH₃, NH₂ and Br by under 0.001 eV (0.1% of their binding). Vibrations are taken on a rigid slab, so by the reduced mass the stretch of a bond to one of its N, other than H's, can be a quarter or more too low.", "method": "Plane-wave PAW DFT in our DFT code. rev-vdW-DF2 made the structures and vibrations, from starts that learned potentials proposed, and r²SCAN+rVV10, optB88-vdW and RPBE are single points on those structures. optB88-vdW is close kin to rev-vdW-DF2, so their agreement shows little, and RPBE has no dispersion, so it binds large fragments too weakly. A star marks what is adsorbed. Each fragment is alone in its cell on a clean face, where a film that grows is crowded and rough. Energies are electronic, with no zero-point energy unless they say so. The slab is Ti48N48, with its lowest 48 atoms held, in a cell of 1.07 nm² by 25 Å, with a dipole correction. Its k-mesh is 2×2 shifted for structures and 3×3 for energies, which are extrapolated from a Gaussian smearing of 0.2 eV. Each energy had a search for lower electronic states. rev-vdW-DF2's also tested for a magnet, and the other methods have spin only where it found one. Wavenumbers are with the slab held still, so by the reduced mass the stretch of a bond to one of its atoms is too low, by up to about half where that atom is much the lighter. Reactants and products are each at their lowest found, and apart, from runs that aren't among those timed here. Atoms count as bonded within 1.22 times the sum of their covalent radii plus 0.1 Å, and hollows of different stacking aren't told apart.", "search": "The learned potential PET-MAD began 18 scans and 40 guesses with the bonds half made, and refined the lowest, which it also tried at 24 other places. Another learned potential climbed from 32 copies of the lowest tops. DFT tried 3 of the lowest paths, and a lower one may exist. Moves between sites and conformers are taken to be faster than the step. One calculator jumped between all these structures, which is the likely cause of any warning on its trajectory's energy.", "known_errors": ["Against 15 barriers of small molecules on Ru, Rh, Ir and NiAl, derived from measurements (three are those of functionals that match molecular beams, one of them RPBE), the mean absolute error was 0.41 eV (46% of the mean size) in rev-vdW-DF2, 0.50 (55%) in r²SCAN+rVV10, 0.35 (39%) in optB88-vdW and 0.16 (18%) in RPBE. On average rev-vdW-DF2 put the 7 from the gas 0.56 eV (77%) too low, the 5 splittings on the surface 0.29 eV (31%) too low and the 3 recombinations 0.28 eV (22%) too high. In rev-vdW-DF2, 29 differences between them of over 0.2 eV (0.87 on average) were 58% off, and 86% had the right sign. So rev-vdW-DF2 missed our pass mark (0.2 eV and 25%, with differences under 50% off and 85% right in sign). RPBE met it. Trends between faces are barely tested. No measured case had a halogen, a precursor or a large ligand, or was on Mo or a silicide.", "In all 26 whole reactions that were checked against tabulated enthalpies (of metal halides, carbonyls and RuO₄), all four methods put the way from the gaseous precursor to the film too far uphill, by a mean 1.6 to 1.9 eV a molecule (47% to 57% of the mean size). Their spread doesn't show this error, and how it's shared among the steps is unknown.", "A random 162 steps were searched again on PET-MAD alone, about three times as hard and from another seed. In rev-vdW-DF2 its top was over 0.1 eV lower (about 14% of a typical barrier) in 24, and that much higher in 11. Only 10 of the lower ones were converged saddles that lead to the products, and those were at most 0.5 eV lower.", "As a test of the program alone, VASP made r²SCAN+rVV10 single points on the same structures for 1099 steps of smaller fragments without spin. Its barriers differed from our DFT code's by a mean 0.004 eV (0.6% of their mean size), and by at most 0.03."], "outcome": "The top is a saddle that was converged on DFT's forces, with a negative curvature along its mode. DFT relaxations from its two sides gave the structures before and after it. Those could stop at 0.05 eV/Å, so either may be a shelf and no true minimum.", "top_above_the_reactants_eV": {"optB88-vdW": 1.1, "RPBE": 1.08}, "reaction_energy_eV": {"r²SCAN+rVV10": 0.45, "optB88-vdW": 0.52, "RPBE": 0.49, "signs": "agree"}, "rates": {"about": "By transition-state theory, at kT/h over the highest in free energy of the top and the two sides, with no tunnelling, diffusion or count of equivalent paths. Where two fragments meet, a constant is per site, and is to be multiplied by both coverages. The adsorbate's atoms vibrate harmonically on a rigid slab, with imaginary modes and those under 50 cm⁻¹ raised to that, which understates the entropy of what is loosely bound.", "°C": [200, 300, 400], "forward": {"rev-vdW-DF2_zero_point_change_to_the_top_eV": -0.14, "rev-vdW-DF2_prefactor_over_the_top_at_300_°C_per_s": "5.4e+12", "log10_rate_constant_per_s": {"rev-vdW-DF2": [2.9, 4.6, 5.8], "r²SCAN+rVV10": [2.9, 4.6, 5.8], "optB88-vdW": [2.4, 4.3, 5.5], "RPBE": [2.7, 4.5, 5.7], "range": [0.5, 0.3, 0.3], "range_without_RPBE": [0.5, 0.3, 0.3]}}, "backward": {"rev-vdW-DF2_zero_point_change_to_the_top_eV": 0.0, "rev-vdW-DF2_prefactor_over_the_top_at_300_°C_per_s": "4.0e+12", "log10_rate_constant_per_s": {"rev-vdW-DF2": [8.2, 9.0, 9.5], "r²SCAN+rVV10": [6.1, 7.2, 8.0], "optB88-vdW": [6.4, 7.5, 8.3], "RPBE": [6.3, 7.4, 8.2], "range": [2.1, 1.8, 1.5], "range_without_RPBE": [2.1, 1.8, 1.5]}}}, "in_rev-vdW-DF2": {"apart": {"TiCp(NH)Cl2*": "Ti to 1 Ti; Cl to 1 Ti (×2); N to 1 Ti", "TiCpNCl2*": "Ti to 1 Ti; Cl to 1 Ti (×2); N to 1 Ti", "H*": "H to 1 Ti"}, "along_the_path": {"before": {"eV_against_the_top_on_the_structures_mesh": -1.08, "parting_N14–H15_Å": 1.02, "bonded": "Ti to 1 Ti; Cl to 1 Ti (×2); N to 1 Ti"}, "top": {"eV_against_the_top_on_the_structures_mesh": 0.0, "parting_N14–H15_Å": 1.44, "bonded": "Ti to 1 Ti; Cl to 1 Ti (×2); N to 1 Ti; H to 1 N and 1 Ti"}, "after": {"eV_against_the_top_on_the_structures_mesh": -0.13, "parting_N14–H15_Å": 1.96, "bonded": "Ti to 1 Ti; Cl to 1 Ti (×2); N to 1 Ti; H to 1 N"}}, "at_the_top": {"bonds_to_the_slab_Å": {"Ti1–Ti(s)": [3.21], "Cl12–Ti(s)": [2.62], "Cl13–Ti(s)": [2.62], "N14–Ti(s)": [2.01], "H15–N(s)": [1.22], "H15–Ti(s)": [2.05]}, "own_bonds_Å": {"Ti1–C2": 2.42, "Ti1–C4": 2.46, "C2–C4": 1.41, "Ti1–C6": 2.41, "C4–C6": 1.42, "Ti1–C8": 2.36, "C6–C8": 1.42, "Ti1–C10": 2.35, "C2–C10": 1.42, "C8–C10": 1.42, "Ti1–Cl12": 2.41, "Ti1–Cl13": 2.41, "Ti1–N14": 1.74}, "bader_charge_e": -0.82, "bader_charges_e": {"Ti1": 1.8, "C2": -0.13, "C4": -0.12, "C6": -0.14, "C8": -0.13, "C10": -0.15, "Cl12": -0.69, "Cl13": -0.69, "N14": -1.27}, "work_function_eV": {"clean": 3.17, "with_it": 3.74}, "d_band_centre_of_the_bonded_atoms_when_clean_eV": 0.79, "largest_move_of_a_slab_atom_Å": 0.21, "wavenumbers_cm-1": "1097i 29 45 53 65 91 103 111 156 186 207 237 247 254 287 339 380 463 596 603 776 786 801 831 833 882 885 889 993 1005 1012 1051 1056 1127 1251 1356 1364 1395 1426 1435 3135 3136 3149 3154 3163", "structure_Å": "Ti1 0.00 0.00 3.15; C2 -0.21 1.02 5.33; H3 -0.88 1.87 5.46; C4 -0.55 -0.34 5.52; H5 -1.53 -0.72 5.81; C6 0.59 -1.12 5.20; H7 0.64 -2.20 5.20; C8 1.64 -0.24 4.82; H9 2.63 -0.53 4.50; C10 1.14 1.09 4.89; H11 1.69 1.99 4.64; Cl12 -0.91 -2.15 2.55; Cl13 -1.66 1.64 2.55; N14 1.24 0.26 1.96; H15 2.40 0.49 1.12; Ti(s) 0.71 0.15 0.02; Ti(s) -0.85 -2.34 -0.06; Ti(s) -1.69 1.85 -0.06; N(s) 2.95 0.60 0.04"}}, "run_times": ["a search for a fragment's poses with the learned potential PET-MAD (111 atoms): 649 s on 16 vCPUs (AMD EPYC).", "a search for a step's saddles with the learned potential PET-MAD (111 atoms): 895 s on 16 vCPUs (AMD EPYC).", "rev-vdW-DF2 search for a saddle and its ends in our DFT code, with the learned potential PET-MAD choosing the steps, 2 runs (111 atoms): 388 to 675 s each on 16 vCPUs (Intel Xeon).", "rev-vdW-DF2 relaxation of a slab in our DFT code (96 atoms): 72 s on 16 vCPUs (Intel Xeon).", "rev-vdW-DF2 single point on a slab in our DFT code, with a search for lower electronic states, 3 runs (96 to 111 atoms): 53 to 696 s each on 16 vCPUs (AMD EPYC, Intel Xeon).", "r²SCAN+rVV10 single point on a slab in our DFT code, with a search for lower electronic states, 2 runs (96 to 111 atoms): 141 to 159 s each on 16 vCPUs (AMD EPYC).", "optB88-vdW single point on a slab in our DFT code, with a search for lower electronic states, 2 runs (96 to 111 atoms): 53 to 174 s each on 16 vCPUs (AMD EPYC, Intel Xeon).", "RPBE single point on a slab in our DFT code, with a search for lower electronic states, 2 runs (96 to 111 atoms): 66 to 125 s each on 16 vCPUs (AMD EPYC, Intel Xeon).", "searches for saddles and their ends with a learned potential, and not DFT (111 atoms): 16 s on one shared H100.", "rev-vdW-DF2 force constants of an adsorbate by finite differences in our DFT code, 3 runs (111 atoms): 375 to 1,085 s each on 16 vCPUs (AMD EPYC, Intel Xeon)."]}